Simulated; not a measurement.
{"film": "Ru", "face": "Ru(0001)", "precursor": "RuO4", "co_reactants": ["NH3"], "about": "A calculated cycle of thermal atomic layer deposition (ALD), in growth on one face of the film itself, so it says nothing of nucleation on another material. Its values are calculated, and use a measurement only where they say so. The precursor and the process may never have been tried, and volatility wasn't calculated. * marks an adsorbed species, (g) a gas and (s) a solid. Formulas show which atoms are joined, and no multiple bonds.", "caveat": "In rev-vdW-DF2's tests of this slab with Cl, CO and an adatom, a finer k-mesh than the energies' moved an energy of adsorption by up to 0.01 eV (0.5%), a wider cell (where the site was the same) by 0.01 eV (0.6%), and more held layers by 0.07 eV (3.3%), where the percentages are of those energies' mean size.", "series": ["Thermal ALD on Ru(0001) with NH3, in which the metal's precursor changes", "Thermal ALD on Ru(0001) from RuO4, in which the co-reactant changes", "Thermal ALD from RuO4 and NH3, in which the film or its face changes"], "conditions": "RuO4 at 10 Pa for 2 s, then NH3 at 100 Pa for 10 s, each followed by 5 s in vacuum.", "method": {"slab": "The slab was cut from the crystal at rev-vdW-DF2's lattice (a = 2.711, c = 4.276 Å), and is 6.4 Å thick, with its lowest 50% of atoms held.", "dft": "Plane-wave PAW DFT in our DFT code. Each adsorbed fragment and each step was calculated alone on a slab about 11 to 14 Å wide. Learned potentials proposed poses and paths, and rev-vdW-DF2 gave the structures and the adsorbates' harmonic vibrations. r²SCAN+rVV10, optB88-vdW and RPBE are single points on those. optB88-vdW is close kin to rev-vdW-DF2, so their agreement shows little. RPBE has no dispersion, and can leave a molecule unbound on those structures, which acts as a false barrier to its landing, so its kinetics means little for bulky precursors.", "network": "The steps were listed by rule: the loss of each ligand, the scissions of small fragments, chosen transfers of H and of ligands, and the ways to volatile products. A step outside that list may be faster. A metal complex or silane that any of our cycles doses is taken only in the pose in which it lands, even where a step makes it on the face. Some have a form that is lower by 0.2 to about 2 eV, so such a step can be far too slow.", "rates": "Harmonic transition-state theory, on the adsorbates' own modes less a saddle's lowest, with those under 50 cm⁻¹ raised to that, and ideal gases with their full entropy. There's no tunnelling, and equivalent paths count once. Diffusion and a molecule's landing in its adsorbed state are assumed to have no barrier. An atom joins or leaves a solid, with no barrier, as a bare adatom. On a flat face a lone one usually lies well above the solid, so the last ligand may leave more easily at a real step or island. A metal atom can also do so with one of the face's O, as at a kink, and in a further run with one halogen. Either can give etching, which may or may not be real. Where DFT's layers of a compound film's own elements, or of Al or Zn, gather into islands, atoms also pass straight between those and the solids, which can speed etching as well as growth, though a step's values are a lone adatom's. Other atoms first have to leave theirs.", "simulation": "Our own mean-field rate equations, with 15 sites a nm² and nothing fitted to measurements, ran from the clean face for up to 100 cycles. Residues can go on building up for thousands, so even a growth that isn't marked as still changing may later fall, or stop. By-products never return, one with a metal, Si or B but no C or H leaves no faster than its vapour pressure in that functional allows (where it isn't also a reactant, and the calculated solids and 100 Pa of O2 can make it up; RPBE's is often many powers of ten above the others', and can give false etching), and the face keeps its structure. In a cycle, residues stay on top and block the face, and a solid that their chemical potentials favour is only noted. The precursor was also run by itself, on the steps that all its cycles on this face share, and once more with its metal's carbides, nitrides, oxides and phosphides free to grow and one atomic layer of the film within reach. Any carbon of its own can also become graphite, with no barrier, in a third such run, and in no other. In those three its own O, and its N except on a nitride, are crowded as its other fragments are. No other solid has a surface of its own, so the model can miss the growth of an oxide that ends a real window. The cycles ended sooner only where they repeated exactly, or were very slow to integrate. Any others are marked as still changing if their deposit varied by over 5% plus 0.005 atoms a nm² in the last 30, unless they swing. A swing's mean can depend on the time steps. Bare foreign adatoms that are under 1e-20 a site name no solid, unless the face also holds islands of them, or bare carbon chains.", "crowding": "A fragment's binding weakens as in DFT's layers of it, or of one with the same two or more atoms other than H, and steeply beyond the densest, which a small cell can make too sharp for a large ligand. Any other, and NH3, is raised by the layer's spreading pressure times its van der Waals footprint, and if it's volatile by at most its binding. Any attraction in DFT's layers is left out, unless single atoms gather into islands. A gas with a calculated vapour pressure counts as volatile above 1e-4 Pa, a sharp switch that can itself start or stop the growth. Only this cycle's own layers lend their curves, so another cycle on this face may crowd the same fragment differently. A molecule that may lie on top of the layer takes almost no room, so one that evaporates slowly can pile up past a layer. A metal complex's saddle is raised as its reactants are, and any other by the mean of its two sides. There are no hydrogen bonds between unlike species, so NH3 and H2O are hindered too much. In 5678 of our rev-vdW-DF2 calculations of a fragment or a saddle in a layer of another, made after this rule was chosen, the mean rise was 0.52 eV, and 0.80 eV by this rule, whose mean error was 0.50 eV (77% of the rises' mean size). 40% of those layers were of O, CO, Cl or F, and 75% on pure metals. A full layer can jam, since a step's products need their whole size in it, which can give a false lack of growth. Growth can be very sensitive to those sizes: making one residue 7% smaller cut one cycle's a hundredfold, and giving fragments that differ only in H their own sizes, in place of one, moved some onsets by over 200 K, in several functionals alike. The model also assumes that H crowds only H, that bare metal atoms crowd only each other, that a co-reactant's own O, N, halogen, Si, B, Al or Zn species crowd only each other (but for O beside a halide or oxide precursor), and that all the rest crowd each other. In DFT's layers those groups do crowd each other. The assumption stands in for a real layer's defects and for reactions on top of it, so the groups' amounts can add up to more than a real face holds. One further run has a single group."}, "checks_against_measurements": ["This model missed our pass mark against published processes (70% of each outcome right, and temperatures within 50 K, better than guessing their median and 75% in order). So did an earlier version, whose cases guided its changes. It ran at its own doses, on flat faces, and is fitted to no case, but wasn't built blind to any. Growth counted, self-limited or not, at any temperature that the paper tried, unless one foreign solid stayed favoured. The figures are rev-vdW-DF2's. Its new cases are too few for a pass. Of 6 processes that grew the metal, it grew it in 3, but all of those are just old cases with one more dose. In 6 that grew an oxide or a nitride, it grew no metal, but nothing else either. For 7 precursors, its temperatures of decomposition were a mean 219 K from the published ones (42% of the absolute temperature; +162 K with its sign), or 120 K (23%; +40 K) if their carbon can become graphite, against 85 K for guessing their median. Many of the published ones are only upper bounds, and one is disputed. On the old cases, which are no test of the changes, it grew the metal in 19 of the 24 that did (RPBE in 4, and rev-vdW-DF2 in 2 if every adsorbate crowds every other), and wrongly in 3 of the 11 that didn't. It was off by 78 K (16%; +58 K) in 18 lowest reported temperatures of growth, against 47 K for guessing, and by 267 K (50%; +255 K) in 8 of decomposition, or 126 K (24%; +37 K) with graphite, against 86 K. Temperatures outside 50 to 650 °C count as those ends, and without graphite 9 of the 15 precursors didn't decompose below 650 °C. Most of the processes that grew the metal burn the ligands of Ru, Rh or Ir, and none confirms the model's growth from a chloride, or of a silicide or an aluminide.", "Against the tabulated enthalpies of 26 whole reactions of 12 precursors (halides, carbonyls and RuO₄), for each molecule of precursor, the mean absolute error was 1.57 eV (47% of the mean size) in rev-vdW-DF2, 1.59 (47%) in r²SCAN+rVV10, 1.94 (57%) in optB88-vdW and 1.76 (52%) in RPBE. Every one was too far uphill in every method, so the methods' spread doesn't show this error. VASP repeated three of them in all but RPBE, and was a further 0.05 to 0.36 eV uphill (2% to 13% of the error). In rev-vdW-DF2, 93 differences between them of over 0.3 eV (5.1 on average) were 15% off, and 95% had the right sign. So rev-vdW-DF2 missed our pass mark (0.5 eV and 15%). For 3 that burn two precursors' ligands, the mean absolute error was 5.53 eV (8.9% of the mean size) in rev-vdW-DF2, 4.46 (7.1%) in r²SCAN+rVV10, 5.67 (9.1%) in optB88-vdW and 4.88 (7.8%) in RPBE. So rev-vdW-DF2 missed our pass mark (the same).", "Against 15 barriers of small molecules on Ru, Rh, Ir and NiAl, derived from measurements (three are those of functionals that match molecular beams, one of them RPBE), the mean absolute error was 0.41 eV (46% of the mean size) in rev-vdW-DF2, 0.50 (55%) in r²SCAN+rVV10, 0.35 (39%) in optB88-vdW and 0.16 (18%) in RPBE. On average rev-vdW-DF2 put the 7 from the gas 0.56 eV (77%) too low, the 5 splittings on the surface 0.29 eV (31%) too low and the 3 recombinations 0.28 eV (22%) too high. In rev-vdW-DF2, 29 differences between them of over 0.2 eV (0.87 on average) were 58% off, and 86% had the right sign. So rev-vdW-DF2 missed our pass mark (0.2 eV and 25%, with differences under 50% off and 85% right in sign). RPBE met it. Trends between faces are barely tested. No measured case had a halogen, a precursor or a large ligand, or was on Mo or a silicide.", "Against 9 binding energies of H, O and small molecules on Ru, Rh and Ir, derived from measurements, the mean absolute error was 0.33 eV (29% of the mean size) in rev-vdW-DF2, 0.49 (43%) in r²SCAN+rVV10, 0.33 (29%) in optB88-vdW and 0.29 (25%) in RPBE. In rev-vdW-DF2, all of them were too strong. RPBE's error is mostly that of NH₃ and two alkanes, which it binds too weakly or not at all. In rev-vdW-DF2, 7 differences between them of over 0.2 eV (0.61 on average) were 25% off, and 100% had the right sign. So rev-vdW-DF2 missed our pass mark (0.2 eV and 25%, with differences under 50% off and 85% right in sign). Trends between faces are barely tested. No measured case had a halogen, a precursor or a large ligand, or was on Mo or a compound."], "this_network": {"fragments": 25, "steps": {"with a saddle": 39, "with no saddle on their lowest proposed path": 1}, "layers": 8}, "how_steps_are_given": "Each functional's list is the reaction energy and the barrier (electronic, in eV), and log10 of the rate constant per second at 200, 300 and 400 °C. All are for the bare face, and count from reactants that lie apart, so crowding changes them. A rate is the constant times each reactant's coverage, and a landing's is for one site at its dose's pressure. The bonds and the prefactor are rev-vdW-DF2's, and the prefactor goes with the electronic barrier at 300 °C. The lists of fastest steps rank only scissions, chosen transfers and desorption, and not additions or most other reverse steps, which may be faster.", "cycle": {"simulation": "rev-vdW-DF2's at 375 °C", "outcome": "self-limited growth", "its last cycle's balance for each Ru atom, to two figures, without traces but with side reactions, which an endless supply of gas can make huge": "RuO4(g) + 7.5 NH3(g) → Ru(s) + 7.2 H2(g) + 3.8 N2(g) + 4 H2O(g)", "route": "One closed route along that cycle's net flows, for one unit of Ru. Others run beside it, so its net reaction needn't be the balance.", "net": {"reaction": "RuO4(g) + 8/3 NH3(g) → Ru(s) + 4/3 N2(g) + 4 H2O(g)", "electronic energy, and free energy at 200, 300 and 400 °C with each gas at 1 bar, in eV": {"rev-vdW-DF2": [-4.16, -5.47, -5.72, -5.97], "r²SCAN+rVV10": [-4.53, -5.84, -6.1, -6.35], "optB88-vdW": [-4.03, -5.33, -5.59, -5.84], "RPBE": [-3.83, -5.14, -5.4, -5.65]}, "agreement": "The functionals agree on the sign at 300 °C, where they differ by up to 0.70 eV, or 12% of its mean size.", "by_other_methods": {"about": "Enthalpy at 298 K, partly from measurement. The gases and the solid's free atoms are in each method, in Gaussians, with rev-vdW-DF2's vibrations. The atoms condense by their elements' measured enthalpies of sublimation (CRC Handbook, 2000), and a compound forms from its elements in rev-vdW-DF2. It has no spin–orbit coupling, whose lowering of a heavy atom would put deposition further downhill. No rate or simulation uses it. Against the tabulated enthalpies of 12 reductions of gaseous halides and oxides by H₂, the mean absolute error was 0.46 eV (20% of the mean size) in ωB97M-V, 0.55 (23%) in ωB97M(2) and 0.35 (15%) in CCSD(T). So ωB97M-V missed our pass mark (0.5 eV and 15%). On the 26 reactions by which the slabs' methods were checked, the mean absolute error was 0.72 eV (21% of the mean size) in ωB97M-V, 0.85 (25%) in ωB97M(2) and 0.32 (9.4%) in CCSD(T). On the 3 that burn ligands, the mean absolute error was 1.68 eV (2.7% of the mean size) in ωB97M-V, 1.68 (2.7%) in ωB97M(2) and 0.32 (2.1%) in CCSD(T) (on the 1 that gave a value). No scored case had Rh or Ir.", "enthalpy_at_25_°C_eV": {"CCSD(T)": -6.69, "ωB97M-V": -8.18, "ωB97M(2)": -5.94}}}, "doses": [{"dose": "RuO4", "sum": "RuO4(g) → Ru(s) + 4 O*", "steps": [{"step": "RuO4(g) → RuO4*", "rev-vdW-DF2": [-4.7, 0.0, 3.8, 3.8, 3.7], "r²SCAN+rVV10": [-5.44, 0.0, 3.8, 3.8, 3.7], "optB88-vdW": [-4.7, 0.0, 3.8, 3.8, 3.7], "RPBE": [-2.85, 0.0, 3.8, 3.8, 3.7]}, {"step": "RuO4* → RuO3* + O*, with no saddle by assumption", "note": "Many starts of RuO4* fell apart as they relaxed on the learned potential PET-MAD, so the simulation lets it split and rejoin with no saddle, beside any path that has one. DFT didn't test that.", "reaction_energy_eV": {"rev-vdW-DF2": -1.22, "r²SCAN+rVV10": -1.35, "optB88-vdW": -1.2, "RPBE": -1.35}}, {"step": "RuO3* → RuO2* + O*", "rev-vdW-DF2": [-0.76, 0.35, 9.2, 9.8, 10.3], "r²SCAN+rVV10": [-0.84, 0.37, 9.0, 9.7, 10.1], "optB88-vdW": [-0.76, 0.34, 9.2, 9.9, 10.3], "RPBE": [-0.4, 0.48, 7.8, 8.7, 9.3], "bonds_at_the_saddle": "Ru–O 2.14 Å", "log10_prefactor": 12.9}, {"step": "RuO2* → RuO* + O*", "rev-vdW-DF2": [-0.41, 0.2, 10.8, 11.2, 11.4], "r²SCAN+rVV10": [-0.41, 0.19, 10.9, 11.3, 11.5], "optB88-vdW": [-0.41, 0.2, 10.8, 11.2, 11.5], "RPBE": [-0.72, 0.21, 10.7, 11.1, 11.4], "bonds_at_the_saddle": "Ru–O 2.40 Å", "log10_prefactor": 13.0}, {"step": "RuO* → Ru(s) + O*, as at a kink, with no saddle by assumption", "reaction_energy_eV": {"rev-vdW-DF2": -1.85, "r²SCAN+rVV10": -2.03, "optB88-vdW": -1.77, "RPBE": -1.39}}]}, {"dose": "NH3", "sum": "8/3 NH3(g) + 4 O* → 4/3 N2(g) + 4 H2O(g)", "steps": [{"step": "NH3(g) → NH3*", "times": "8/3", "rev-vdW-DF2": [-1.19, 0.0, 5.3, 5.2, 5.2], "r²SCAN+rVV10": [-1.3, 0.0, 5.3, 5.2, 5.2], "optB88-vdW": [-1.17, 0.0, 5.3, 5.2, 5.2], "RPBE": [-0.64, 0.0, 5.3, 5.2, 5.2]}, {"step": "NH3* + O* → NH2* + OH*", "times": "8/3", "rev-vdW-DF2": [0.55, 1.15, 1.0, 3.0, 4.4], "r²SCAN+rVV10": [0.57, 1.22, 0.3, 2.4, 3.9], "optB88-vdW": [0.58, 1.14, 1.1, 3.1, 4.5], "RPBE": [0.66, 1.13, 1.2, 3.2, 4.6], "bonds_at_the_saddle": "N–H 2.07 Å, H–O 0.99 Å", "log10_prefactor": 13.1}, {"step": "NH2* → NH* + H*", "times": "8/3", "rev-vdW-DF2": [-0.68, 0.69, 7.2, 8.2, 9.0], "r²SCAN+rVV10": [-0.77, 0.69, 7.2, 8.2, 9.0], "optB88-vdW": [-0.62, 0.75, 6.6, 7.7, 8.5], "RPBE": [-0.55, 0.79, 6.1, 7.3, 8.2], "bonds_at_the_saddle": "N–H 1.36 Å", "log10_prefactor": 14.3}, {"step": "NH* → H* + N*", "times": "8/3", "rev-vdW-DF2": [-0.18, 1.07, 3.3, 5.1, 6.3], "r²SCAN+rVV10": [-0.25, 1.1, 3.0, 4.8, 6.1], "optB88-vdW": [-0.13, 1.12, 2.9, 4.7, 6.0], "RPBE": [-0.15, 1.09, 3.2, 5.0, 6.2], "bonds_at_the_saddle": "N–H 1.44 Å", "log10_prefactor": 14.5}, {"step": "2 N* → N2*", "times": "4/3", "rev-vdW-DF2": [1.69, 3.12, -19.0, -13.3, -9.2], "r²SCAN+rVV10": [1.9, 3.36, -21.5, -15.3, -11.0], "optB88-vdW": [1.57, 3.12, -19.1, -13.3, -9.2], "RPBE": [1.19, 3.02, -18.0, -12.4, -8.5], "bonds_at_the_saddle": "N–N 1.67 Å", "log10_prefactor": 14.2}, {"step": "N2* → N2(g)", "times": "4/3", "rev-vdW-DF2": [0.74, 0.74, 8.0, 9.2, 10.1], "r²SCAN+rVV10": [0.84, 0.84, 7.0, 8.4, 9.3], "optB88-vdW": [0.73, 0.73, 8.1, 9.3, 10.2], "RPBE": [0.31, 0.31, 12.6, 13.0, 13.1], "log10_prefactor": 15.8}, {"step": "2 OH* → H2O* + O*", "times": "4", "rev-vdW-DF2": [-0.2, 0.33, 9.9, 10.3, 10.6], "r²SCAN+rVV10": [-0.18, 0.43, 8.9, 9.5, 10.0], "optB88-vdW": [-0.21, 0.33, 9.9, 10.4, 10.7], "RPBE": [-0.39, 0.18, 11.5, 11.7, 11.8], "bonds_at_the_saddle": "O–H 1.30 Å, H–O 1.16 Å", "log10_prefactor": 13.3}, {"step": "H2O* → H2O(g)", "times": "4", "rev-vdW-DF2": [0.61, 0.61, 9.0, 9.9, 10.6], "r²SCAN+rVV10": [0.74, 0.74, 7.6, 8.8, 9.6], "optB88-vdW": [0.61, 0.61, 9.0, 10.0, 10.6], "RPBE": [0.17, 0.17, 13.0, 13.1, 13.1], "log10_prefactor": 15.3}, {"step": "H* + O* → OH*", "times": "16/3", "rev-vdW-DF2": [0.73, 1.64, -3.7, -0.7, 1.5], "r²SCAN+rVV10": [0.81, 1.77, -5.1, -1.8, 0.5], "optB88-vdW": [0.7, 1.64, -3.7, -0.7, 1.5], "RPBE": [0.67, 1.62, -3.5, -0.5, 1.6], "bonds_at_the_saddle": "O–H 1.33 Å", "log10_prefactor": 13.8}]}]}, "competing_reactions": {"fastest_steps_of_each_reactant_and_ligand": {"RuO4*": [{"step": "RuO4* → RuO3* + O*, with no saddle by assumption", "values": "as above"}, {"step": "RuO4* → RuO3* + O*", "note": "In DFT further bonds parted beyond its top.", "rev-vdW-DF2": [-1.22, 0.13, 10.3, 10.6, 10.7], "r²SCAN+rVV10": [-1.35, 0.08, 10.8, 11.0, 11.1], "optB88-vdW": [-1.2, 0.14, 10.1, 10.4, 10.6], "RPBE": [-1.35, 0.22, 9.3, 9.7, 10.0], "bonds_at_the_saddle": "Ru–O 2.11 Å", "log10_prefactor": 11.7}, {"step": "RuO4* → RuO4(g)", "rev-vdW-DF2": [4.7, 4.7, -33.4, -24.8, -18.8], "r²SCAN+rVV10": [5.44, 5.44, -41.3, -31.3, -24.3], "optB88-vdW": [4.7, 4.7, -33.4, -24.8, -18.8], "RPBE": [2.85, 2.85, -13.8, -8.6, -5.0], "log10_prefactor": 16.5}], "NH3*": [{"step": "NH3* → NH3(g)", "rev-vdW-DF2": [1.19, 1.19, 3.7, 5.6, 7.0], "r²SCAN+rVV10": [1.3, 1.3, 2.4, 4.6, 6.1], "optB88-vdW": [1.17, 1.17, 3.9, 5.8, 7.2], "RPBE": [0.64, 0.64, 9.5, 10.4, 11.1], "log10_prefactor": 16.1}, {"step": "NH3* + O* → NH2* + OH*", "values": "as above"}, {"step": "NH3* → NH2* + H*", "rev-vdW-DF2": [-0.18, 1.21, 1.0, 3.0, 4.4], "r²SCAN+rVV10": [-0.24, 1.24, 0.7, 2.8, 4.2], "optB88-vdW": [-0.12, 1.27, 0.4, 2.5, 3.9], "RPBE": [-0.01, 1.36, -0.6, 1.7, 3.2], "bonds_at_the_saddle": "N–H 1.42 Å", "log10_prefactor": 13.7}]}, "the_precursor_alone": {"about": "One dose and purge of the precursor on the clean face at 400 °C, in rev-vdW-DF2's simulation.", "gases_given_off_less_taken_up_per_nm2": {"RuO4(g)": -3.5, "RuO3(g)": 0.018}, "left_on_each_nm2": {"O*": 14}, "one_of_its_routes": "RuO4(g) → Ru(s) + 4 O*", "steps": [{"step": "RuO4(g) → RuO4*", "values": "as above"}, {"step": "RuO4* → RuO3* + O*, with no saddle by assumption", "values": "as above"}, {"step": "RuO3* → RuO2* + O*", "values": "as above"}, {"step": "RuO2* → RuO* + O*", "values": "as above"}, {"step": "RuO* → Ru(s) + O*, as at a kink, with no saddle by assumption", "values": "as above"}]}, "by_thermodynamics": {"about": "Each reactant's most favourable overall reaction by itself or with the film, whatever its rate, among the calculated solids and this network's gases, by rev-vdW-DF2's free energy at 300 °C.", "RuO4": {"reaction": "Ru(s) + RuO4(g) → 2 RuO2(s)", "electronic energy, and free energy at 200, 300 and 400 °C with each gas at 1 bar, in eV": {"rev-vdW-DF2": [-3.74, -2.61, -2.39, -2.17], "r²SCAN+rVV10": [-4.71, -3.58, -3.36, -3.14], "optB88-vdW": [-4.13, -3.0, -2.77, -2.55], "RPBE": [-1.54, -0.41, -0.18, 0.04]}, "agreement": "The functionals agree on the sign at 300 °C, where they differ by up to 3.18 eV, or 146% of its mean size."}, "NH3": {"reaction": "NH3(g) → 3/2 H2(g) + 1/2 N2(g)", "electronic energy, and free energy at 200, 300 and 400 °C with each gas at 1 bar, in eV": {"rev-vdW-DF2": [0.84, -0.01, -0.12, -0.24], "r²SCAN+rVV10": [0.99, 0.14, 0.03, -0.09], "optB88-vdW": [0.77, -0.08, -0.19, -0.31], "RPBE": [0.8, -0.05, -0.16, -0.28]}, "agreement": "The functionals disagree on the sign at 300 °C, where they differ by up to 0.22 eV, or 176% of its mean size."}}, "decomposition_in_the_gas": {"method": "Single points in Gaussian bases in our DFT code, on PBE0-D3(BJ) structures, for the single steps that a search with the learned potential OrbMol-v2 found likeliest. Saddles have transition-state theory's rates, and bonds that break without one a ceiling, from rejoining at every collision. The rates are for 10 Pa of the vapour in 100 Pa of N2, and are forward ones alone, so less is lost where the products rejoin. Surfaces, chains and routes of several steps aren't counted, and can be far faster. Against 5 measured rates of silanes' and aluminium alkyls' eliminations at high pressure, the rates were off by a mean factor of 18.1 in ωB97M-V, 19.8 in PBE0-D3(BJ) and 86.0 in r²SCAN-D4. As free-energy barriers, in ωB97M-V, 8 differences between them of over 0.2 eV (0.68 on average) were 29% off, and 100% had the right sign. So ωB97M-V missed our pass mark (tenfold, with differences under 50% off and 85% right in sign). No transition metal's rate was checked, nor the slowing at low pressure. These rates aren't in the simulation.", "RuO4": {"fastest_at_400_°C": "RuO4 → RuO3 + O", "doubts": ["Some of these results are doubtful; see the notes after them."], "log10 of a ceiling on the calculated channels' forward rate per second at 200, 300 and 400 °C": {"ωB97M-V": [-20.2, -14.3, -10.3], "PBE0-D3(BJ)": [-25.2, -18.4, -13.7], "r²SCAN-D4": [-33.4, -25.1, -19.3], "ωB97M(2)": [-27.5, -20.3, -15.3], "CCSD(T)": [-25.0, -18.2, -13.6]}, "notes_on_the_results": {"doubts": ["The total lacks RuO4 → RuO2 + O2, which has no rate but may be faster."]}}, "NH3": {"fastest_at_400_°C": "NH3 → NH2 + H", "log10 of a ceiling on the calculated channels' forward rate per second at 200, 300 and 400 °C": {"ωB97M-V": [-38.2, -29.6, -23.6], "PBE0-D3(BJ)": [-36.8, -28.6, -22.7], "r²SCAN-D4": [-36.3, -28.1, -22.3], "ωB97M(2)": [-38.4, -29.8, -23.8], "CCSD(T)": [-37.9, -29.4, -23.5]}}}}, "simulated_growth": {"about": "Simulated every 25 °C. Growth is the metal's atoms a nm² in the last cycle, and counts from 0.15. It's unlimited, as in chemical vapour deposition, if it's over 30 or if a dose of the precursor by itself still deposits over a quarter as much after 200 to 1,900 s of it, on the shared steps, which lack any traps or routes that this cycle's add. That deposit may then still be changing, by tenfold or more. What one reactant deposits otherwise is named at about that share, and etching is a net loss of the metal. Such rates assume an endless supply of gas. Self-limited growth needn't be saturated, since the cycle may clear the residues that stop a reactant by itself. A window is where growth is self-limited, the metal's share of the deposit is within 9 at.% of the film's, the precursor doesn't go on depositing with its residues, and no foreign solid is named. One is named only if it's favoured at the end of every dose (in unlimited growth, of the precursor's), among the elements and the incomplete set of compounds, nearly all binary, that were calculated. The face also has to hold over one atom a nm² of each of its foreign elements, even if only in whole ligands, so a solid may be favoured within a window too. Of several, the one that gains most for each of its atoms is named, though another may be more stable. All four functionals put every checked deposition from a halide, a carbonyl or RuO4 too far uphill, by about half of its enthalpy's mean size, so a lack of growth, or etching, may be false even where they agree.", "doubt": "RuO3 leaves as fast as its vapour pressure in the model allows at 425 to 650 °C in rev-vdW-DF2; 625 to 650 °C in r²SCAN+rVV10; 450 to 650 °C in optB88-vdW. That rate is an upper bound, and the pressure can be several powers of ten off, so any etching, onset or end of growth there is unsure. Up to 400 °C the film is etched as RuO3 in only some functionals (375 to 400 °C in RPBE), so that may be their error. At 375 °C that gas's vapour pressure is about 1e-7 Pa in rev-vdW-DF2, 1e-12 Pa in r²SCAN+rVV10, 1e-7 Pa in optB88-vdW and 1e4 Pa in RPBE. Whether rev-vdW-DF2 has a window rests on which adsorbates are assumed to crowd each other.", "rev-vdW-DF2": {"outcomes": {"50 to 325 °C": "no growth of Ru, with solid RuO2 favoured", "350 to 650 °C": "self-limited growth"}, "°C": [100, 150, 200, 250, 300, 350, 400], "Ru in a cycle": [0, 0, 0, 0.0054, 0.045, 0.22, 0.58], "Ru from the precursor alone": [0.013, 0, 0, 0, 0, 0, 0], "at_325_°C_where_the_cycles_give_no_growth": {"left_on_each_nm2": {"O*": 14, "N*": 7.8}, "most_limiting_step": "2 N* → N2*, in the dose and purge of NH3. Its barrier on the bare face is 3.12 eV. Made ten times faster both ways, it raises the growth a few cycles later from 0.1 to 0.25, the most of 12 tried that pile up no residue. Over the last 20 of 200 more cycles the mean growth is 0.25 with that haste, and 0.1 without."}}, "r²SCAN+rVV10": {"outcomes": {"50 to 350 °C": "no growth of Ru, with solid RuO2 favoured", "375 to 400 °C": "self-limited growth, with solid RuO2 favoured", "425 to 575 °C": "self-limited growth", "600 °C": "self-limited growth; the precursor by itself deposits more if its residues can form RuO2", "625 to 650 °C": "unlimited growth, with solid RuO2 favoured; the precursor by itself deposits more if its residues can form RuO2"}, "°C": [100, 150, 200, 250, 300, 350, 400], "Ru in a cycle": [0, 0, 0, 0, 0.014, 0.1, 0.48], "Ru from the precursor alone": [0, 0.0074, 0.016, 0.0093, 0, 0, 0], "at_350_°C_where_the_cycles_give_no_growth": {"left_on_each_nm2": {"O*": 15, "N*": 7.8}, "most_limiting_step": "2 N* → N2*, in the dose and purge of NH3. Its barrier on the bare face is 3.36 eV. Made ten times faster both ways, it raises the growth a few cycles later from 0.1 to 0.28, the most of 13 tried that pile up no residue. Over the last 20 of 200 more cycles the mean growth is 0.28 with that haste, and 0.1 without."}}, "optB88-vdW": {"outcomes": {"50 to 325 °C": "no growth of Ru, with solid RuO2 favoured", "350 to 375 °C": "self-limited growth, with solid RuO2 favoured", "400 to 600 °C": "self-limited growth", "625 °C": "self-limited growth; the precursor by itself deposits more if its residues can form RuO2", "650 °C": "etching; the precursor by itself deposits more if its residues can form RuO2"}, "°C": [100, 150, 200, 250, 300, 350, 400], "Ru in a cycle": [0, 0, 0, 0, 0.032, 0.2, 0.55], "Ru from the precursor alone": [0.0052, 0, 0, 0, 0, 0, 0], "at_325_°C_where_the_cycles_give_no_growth": {"left_on_each_nm2": {"O*": 14, "N*": 7.8}, "most_limiting_step": "2 N* → N2*, in the dose and purge of NH3. Its barrier on the bare face is 3.12 eV. Made ten times faster both ways, it raises the growth a few cycles later from 0.086 to 0.22, the most of 12 tried that pile up no residue. Over the last 20 of 200 more cycles the mean growth is 0.22 with that haste, and 0.086 without."}}, "RPBE": {"outcomes": {"50 to 125 °C": "no growth of Ru", "150 to 325 °C": "no growth of Ru, with solid RuO2 favoured", "350 to 650 °C": "etching"}, "°C": [100, 150, 200, 250, 300, 350, 400], "Ru in a cycle": [0, 0, 0, 0, -0.0069, -0.83, -1.5], "Ru from the precursor alone": [0, 0, 0, 0, 0, -0.19, -1.5], "at_325_°C_where_the_cycles_give_no_growth": {"left_on_each_nm2": {"O*": 13, "N*": 6.0}}}, "rev-vdW-DF2, if every adsorbate crowds every other": {"50 to 500 °C": "no growth of Ru, with solid RuO2 favoured", "525 °C": "no growth of Ru", "550 to 650 °C": "self-limited growth"}}, "one_simulated_cycle": {"about": "Cycle 5 of rev-vdW-DF2's simulation at 375 °C, on each nm². Only the largest amounts are given.", "doses": [{"dose": "RuO4", "gases_given_off_less_taken_up": {"RuO4(g)": -0.4, "N2(g)": 0.13}, "left_after_its_purge": {"O*": 14, "N*": 7.1}}, {"dose": "NH3", "gases_given_off_less_taken_up": {"NH3(g)": -3.0, "H2(g)": 2.9, "H2O(g)": 1.6, "N2(g)": 1.4}, "left_after_its_purge": {"O*": 12, "N*": 7.3}}]}, "simulated_window_up_to_400_°C": {"rev-vdW-DF2": "350 to 400 °C", "r²SCAN+rVV10": "none", "optB88-vdW": "400 °C", "RPBE": "none", "agreement": "The functionals disagree on whether there is one.", "rev-vdW-DF2, if every adsorbate crowds every other": "none", "caveat": "Within rev-vdW-DF2's window, a long dose of the precursor by itself favours solid RuO2. It might go on decomposing on that solid, which the model can't show, so a real window may end far lower.", "solids_within_a_cycle": "At 375 °C rev-vdW-DF2 favours solid RuO2 after RuO4, by 0.19 eV an atom. The model keeps such atoms on top, for another dose to remove, so a real film may be less pure, or that solid.", "self-limited growth, without the window's other conditions": {"rev-vdW-DF2": "350 to 400 °C", "r²SCAN+rVV10": "375 to 400 °C", "optB88-vdW": "350 to 400 °C", "RPBE": "none"}}}